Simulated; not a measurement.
{"formula": "SmAlO3", "space_group": "Pnma", "property": "the electronic and static permittivities, Born charges and optical vibrations at Γ", "method": {"name": "the dielectric response, starting from the crystal as relaxed in r²SCAN", "program": "our DFT code", "run_in": "r²SCAN", "as_run": ["Our DFT code calculated the response to a field and the vibrations at Γ by perturbation theory in r²SCAN, for the relaxed crystal."], "by_quantity": ["birefringence: r²SCAN, of the electrons alone, at long wavelengths; in size", "refractive index: r²SCAN, of the electrons alone, at long wavelengths"], "in_general": "Perturbation theory gives the electronic permittivity and, except in most magnets, the Born charges. Where it can't take the ground state's functional, another stands in. Harmonic vibrations give the ions' part. Against measurements, r²SCAN's electronic permittivity was typically 5% off (HSE06's 2%), at worst 31% high or 66% low, and the top frequency 3%. Across 120 crystals, r²SCAN's static permittivity was typically 4% off below 20, and 21% above. Our DFT code gives the electrons' response and force constants. A repeat uses VASP. Our own scripts take slopes where runs give only forces or Berry phases, impose symmetry and sum rules, find the modes, and apply Gonze and Lee's formulas.", "caveats": ["Our PAW files hold the 4f electrons of Sm in the core, as those of a trivalent ion, so its 4f moments and levels are left out unless a method treats that shell by name."]}, "notes": ["Our DFT code calculated the response to a field and the vibrations at Γ by perturbation theory in r²SCAN, for the relaxed crystal."], "values": {"electronic_permittivity": 4.09, "static_permittivity": 19.2, "refractive_index": 2.022, "birefringence": 0.04, "lowest_optical_vibration_at_Γ_in_cm⁻¹": 83, "highest_vibration_at_Γ_without_the_longitudinal_shift_in_cm⁻¹": 761, "highest_vibration_at_Γ_with_the_longitudinal_shift_in_cm⁻¹": 761}, "structure": {"cell": {"a": 5.291, "b": 7.471, "c": 5.283}, "sites": [["Sm", "4c", 0.0291, 0.25, 0.4927], ["Al", "4a", 0, 0, 0], ["O", "4c", 0.4896, 0.25, 0.568], ["O", "8d", 0.223, 0.5364, 0.7237]], "relaxed_in": "r²SCAN", "starting_structure": "a measured one from the Crystallography Open Database"}, "notes_on_the_results": {"notes": ["Electronic permittivity ε∞, with the ions held: 4.09 along a, 4.01 along b and 4.17 along c, with a mean of 4.09. Well below the gap and above the vibrations, the mean gives a refractive index of 2.022, and the birefringence is 0.040.", "Born charges in e, as means over directions: Sm +4.09, Al +2.96, O1 −2.35 (principal values −2.53, −2.37 and −2.15), O2 −2.35.", "Static permittivity, with the ions free and the cell held: 21.0 along a, 18.1 along b and 18.5 along c, with a mean of 19.2. Of the 15.1 that the ions add to the mean, 3.77 comes from the vibration at 193 cm⁻¹ (kinetic energy 50% O, 35% Sm and 15% Al), 3.15 from that at 204 cm⁻¹ (51% O, 32% Sm and 17% Al) and 3.06 from that at 213 cm⁻¹ (50% O, 32% Sm and 18% Al). The lowest vibration that adds 0.1 or more is at 137 cm⁻¹ (89% Sm), and adds 0.37. The polar vibrations' mean frequency, weighted by what each adds and taken over inverse squares, is 229 cm⁻¹.", "Optical vibrations at Γ, without the longitudinal shift, run from 83 to 761 cm⁻¹, and number 57. The lowest one's kinetic energy is 88% Sm and 12% O, and the highest one's 100% O. With the field that a long polar wave brings, the polar vibrations reach 755 cm⁻¹ at most, so the highest frequency is still the 761 of one that isn't polar."]}, "run_times": {"this_calculation": ["Our DFT code, r²SCAN DFPT Γ-point phonons, permittivity and Born charges with their ground state (20 atoms, 54 k-points): 1.9 min on 16 vCPUs (AMD EPYC)."]}}